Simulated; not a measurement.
{"formula": "KHg2(SO3)Cl3", "space_group": "Cmc2_1", "property": "Pockels effect", "method": {"name": "r²SCAN perturbation theory for χ⁽²⁾, the Raman tensors and the Born charges, and r²SCAN+rVV10 finite displacements for the vibrations at Γ, in a clamped cell at 0 K and at low optical frequency", "program": "The DFT code, with our own scripts for combining those by Veithen, Gonze and Ghosez's formula", "known_error": "The error of these figures isn't known, since our tests against measurement counted no such run."}, "notes": ["The values leave out spin–orbit coupling.", "The remaining notes are on the crystal's structure and ground state.", "The gap in r²SCAN+rVV10 is typically 20 to 30% too narrow, by our tests."], "values": {"largest_r_pm_per_V": null, "largest_n3r_pm_per_V": null, "largest_n3r_over_the_permittivity_along_the_field_pm_per_V": null}, "structure": {"cell": {"a": 5.812, "b": 21.421, "c": 6.776}, "sites": [["K", "4a", 0, 0.2359, 0], ["Hg", "4a", 0, 0.06, 0.4668], ["Hg", "4a", 0, 0.4001, 0.3641], ["S", "4a", 0, 0.1682, 0.5502], ["Cl", "4a", 0, 0.0522, 0.9426], ["Cl", "4a", 0, 0.3448, 0.6578], ["Cl", "4a", 0, 0.4645, 0.0849], ["O", "4a", 0, 0.2073, 0.3743], ["O", "8b", 0.2092, 0.1775, 0.671]], "relaxed_in": "r²SCAN+rVV10", "starting_structure": "a calculated one from the Materials Project"}, "ground_state": {"method": "r²SCAN+rVV10", "program": "dft", "energy_above_hull_meV_per_atom": 55, "magnetic_order": "none"}, "notes_on_the_results": {"notes": ["This run failed a check, so its figures are only in these notes, as calculated, and aren't given as values. A polar vibration, at 13 cm⁻¹, is too near zero to tell whether the crystal would distort, since for such a vibration a real frequency under 26 cm⁻¹ can't be told from an imaginary one. That vibration's kinetic energy is 47% K, 37% O and 15% Cl. The polar vibrations' springs are so weak, above all that of the one at 13 cm⁻¹, that an error of 0.06 eV/Å² in the force constants could change the result by more than a quarter.", "The electrons' response keeps r²SCAN's own gap, which is about 3.1 eV on its k-mesh, though a mesh can miss the band edges. The cell is clamped, as above its acoustic resonances, so the part that a piezoelectric strain adds is left out.", "r in pm/V, with its electrons' and its ions' parts in brackets, and x, y and z along a, b and c: r₅₁ = +15.8 (−0.73, +16.5), r₁₃ = −2.38 (−0.76, −1.61), r₃₃ = +1.95 (+1.33, +0.63), r₂₃ = −0.89 (−0.28, −0.62), r₄₂ = −0.69 (−0.29, −0.40), and symmetry gives the rest.", "The largest coefficient for any polarisation of the light and direction of the field is 15.8 pm/V, for light polarised at θ = 45° from z and φ = 0° from x, and a field along a. The clamped permittivity along that field is 52.9.", "Of that coefficient, taken as positive, the electrons give −0.74 pm/V and the ions +16.5. The ions' largest parts come from the vibrations at 13 cm⁻¹ (+18.1 pm/V, with its kinetic energy 47% on K, 37% on O and 15% on Cl), 101 cm⁻¹ (−4.48 pm/V, with 83% on Cl and 15% on Hg) and 63 cm⁻¹ (+2.95 pm/V, with 47% on Cl, 22% on Hg, 13% on O and 12% on K). With the force constants stiffer by an assumed error of 0.06 eV/Å², the largest r would be about 1.54 pm/V. With them as much softer, it could change far more.", "The electrons' refractive index n at low frequency is 1.763 for light polarised along a, 1.866 along b and 1.803 along c. A field E changes the refractive index n by −n³rE/2.", "The product n³r reaches 89.7 pm/V, for about the same light and field as r.", "The ratio of n³r to the clamped permittivity along the field reaches 2.86 pm/V, for light polarised at θ = 56° from z and φ = 0° from x, and a field at θ = 18° from z and φ = 180° from x. There n is 1.775, the clamped permittivity is 10.6, and r is 5.41 pm/V, of which the electrons give −0.11 pm/V and the ions +5.52. The ions' largest parts come from the vibrations at 13 cm⁻¹ (+5.08 pm/V, with its kinetic energy 47% on K, 37% on O and 15% on Cl) and 101 cm⁻¹ (−1.26 pm/V, with 83% on Cl and 15% on Hg). With the force constants stiffer by an assumed error of 0.06 eV/Å², the r in the largest n³r over the permittivity would be about 1.36 pm/V. With them as much softer, it could change far more."]}, "run_times": {"this_property": ["r²SCAN DFPT Raman tensors and χ⁽²⁾ with their ground state (20 atoms, 3×3×3 k-mesh, 48-point k-mesh for the density and further k-points of its own for the field's response): 6.5 min on 16 vCPUs (Intel Xeon).", "r²SCAN+rVV10 finite-difference Γ-point phonons with their ground state (20 atoms, 24 k-points): 2.1 min on 16 vCPUs (AMD EPYC).", "r²SCAN DFPT permittivity and Born charges with their ground state (20 atoms, 24 k-points, further k-points of its own for the field's response): 30 s on 16 vCPUs (Intel Xeon).", "Together these used 2.4 vCPU-hours."]}}